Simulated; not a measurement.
{"formula": "SrNiSb", "space_group": "P-6m2", "property": "Mössbauer parameters", "of": {"nucleus": "121Sb"}, "method": {"name": "r²SCAN+rVV10", "program": "dft", "known_error": "In our tests its isomer shifts missed 16 measured ones by 0.5 mm/s on average, and its quadrupole couplings missed 83 measured ones of various elements, three of them Sb's, by 10% in the median."}, "notes": ["The parameters are for atoms at rest. Velocities are for the γ ray of 37.13 keV. The coupling is eQVzz, for the ground level's tabulated quadrupole moment Q of −543 mb (Stone, IAEA, INDC(NDS)-0833, 2021).", "The isomer shift is against InSb, from the density at the nucleus by a straight line that is fitted to the measured shifts of 16 sites. In our tests that line put InSb itself at +0.47 mm/s, and not at zero. How well it ranks similar crystals hasn't been tested.", "Spin–orbit coupling is left out, which can move the gradients at and beside Sb. In our tests it moved some heavy elements' by next to nothing, and Bi's in Bi₂Se₃ by over half."], "structure": {"cell": {"a": 4.314, "c": 4.642}, "sites": [["Sr", "1a", 0, 0, 0], ["Ni", "1d", "1/3", "2/3", 0.5], ["Sb", "1f", "2/3", "1/3", 0.5]], "relaxed_in": "r²SCAN+rVV10", "starting_structure": "a calculated one from the Alexandria database"}, "values": {"sites": {"Sb": {"isomer_shift_mm_per_s": 1.79, "quadrupole_coupling_mm_per_s": null}}}, "ground_state": {"method": "r²SCAN+rVV10", "program": "dft", "energy_above_hull_meV_per_atom": 73, "magnetic_order": "none"}, "notes_on_the_results": {"notes": ["At Sb the calculation gives a quadrupole coupling eQVzz of −0.01 mm/s, from Vzz = +0.023 along c and η = 0 (a coarser mesh of k-points changes it by 0.11 mm/s), with Vzz in 10²¹ V/m². The mesh changes the quadrupole coupling by more than its size, so it isn't given as a value.", "By Löwdin's projections, Sb's valence shell holds 1.48 s and 3.89 p electrons, of which the p orbital along the axis of Vzz holds 1.36 electrons, and the two across it 1.26 each on average. These counts move charge from anions to cations, so they compare only between sites with like neighbours, and to about 0.03 electron. In our tests an imbalance of under 0.2 electron followed the gradient poorly. In a few test crystals an s electron was worth about −19 mm/s of shift, and a p electron +1."]}, "run_times": {"this_property": ["r²SCAN+rVV10 single point with electric field gradients (3 atoms, 16,224 k-points): 34 s on 16 vCPUs (Intel Xeon).", "r²SCAN+rVV10 single point with electric field gradients (3 atoms, 6,498 k-points): 30 s on 4 vCPUs (Intel Xeon).", "r²SCAN+rVV10 single point (3 atoms, 15×15×15 k-mesh): 22 s on 4 vCPUs (Intel Xeon).", "Together these used 13 vCPU-minutes."]}}